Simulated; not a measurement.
{"formula": "Sm4GaSbS9", "space_group": "Aea2", "property": "relaxed structure and ground state", "method": {"name": "PBE0", "program": "our DFT code", "in_general": "The crystal is relaxed with density functional theory in our DFT code, a plane-wave PAW code, using PBE0, a hybrid functional with a quarter of exact exchange, with spin. DFT starts from a learned potential's guess (PET-MAD or PET-OMat) where that lies near the starting structure, and from the starting structure too where the guess goes far. A few collinear magnetic orders are tried wherever a moment survives, and the relaxation keeps the starting symmetry unless such an order lowers it. All this is at 0 K, for perfectly ordered crystals, without zero-point energy, spin–orbit coupling, a Hubbard U or long-range dispersion forces. Here r²SCAN relaxes each crystal first and searches its magnetic orders. PBE0 then relaxes it again on a coarser k-mesh, and its energy is corrected to the usual mesh by the change that r²SCAN shows between the two. In HSE06, where we tested it, that leaves an error of about 2 meV per atom in an insulator, and up to 20 in a metal. Where both functionals give a crystal no moments and a gap of over 0.15 eV, and r²SCAN shows that the coarser mesh displaces its structure, that is corrected in the same way.", "caveats": ["Sm's empty 4f level may really lie below the conduction band, and narrow the gap.", "Here k is in the reciprocal axes of the conventional cell. PBE0 is meant for wide gaps. In our tests, those that it put under 5 eV were 0.5 eV too wide on average, though ZnO's and AgCl's were a little too narrow.", "Holding 4f in the core can leave false steps in formation energy against La and Lu, which keep it in the valence. We haven't measured them in PBE0. A frozen 4f shell overstates the lanthanides' contraction. In our r²SCAN tests against measured cells, insulators' volumes were typically 2% too large with Pr or Nd and 1 to 2% too small with Dy to Tm, against 0.5% too large with Y, La or Lu.", "Our PAW files hold the 4f electrons of Sm in the core, as those of a trivalent ion, so its 4f moments and levels are left out unless a method treats that shell by name."]}, "notes": ["Sm is calculated as trivalent, with its 4f electrons held in the core, so their moment and levels are left out. Its PAW file is pslibrary's, regenerated by Quantum ESPRESSO 7.5's atomic code with an added f projector that was set by agreement with VASP."], "structure": {"cell": {"a": 13.662, "b": 14.057, "c": 14.334}, "sites": [["Sm", "8b", 0.0999, 0.1726, 0], ["Sm", "8b", 0.1046, 0.1106, 0.4506], ["Sm", "8b", 0.1837, 0.1662, 0.7182], ["Sm", "8b", 0.1867, 0.3911, 0.4907], ["Ga", "8b", 0.0918, 0.395, 0.2276], ["Sb", "8b", 0.1132, 0.4213, 0.7653], ["S", "4a", 0, 0, 0.007], ["S", "4a", 0, 0, 0.6383], ["S", "8b", 0.0087, 0.1932, 0.8202], ["S", "8b", 0.0695, 0.2535, 0.5754], ["S", "8b", 0.0806, 0.0916, 0.2549], ["S", "8b", 0.1, 0.4096, 0.935], ["S", "8b", 0.1885, 0.3027, 0.1328], ["S", "8b", 0.1994, 0.4858, 0.3136], ["S", "8b", 0.2457, 0.2334, 0.3857], ["S", "8b", 0.2471, 0.0583, 0.0706]], "relaxed_in": "PBE0", "starting_structure": "a measured one from the Crystallography Open Database", "before_relaxation": {"space_group": "Aea2", "cell": {"a": 13.64, "b": 13.983, "c": 14.166}, "sites": [["Sm", "8b", 0.101, 0.1722, 0], ["Sm", "8b", 0.1038, 0.1119, 0.4441], ["Sm", "8b", 0.1811, 0.1655, 0.7157], ["Sm", "8b", 0.1855, 0.391, 0.4881], ["Ga", "8b", 0.0925, 0.395, 0.2263], ["Sb", "8b", 0.1131, 0.421, 0.7585], ["S", "4a", 0, 0, 0.0058], ["S", "4a", 0, 0, 0.6374], ["S", "8b", 0.0054, 0.195, 0.8206], ["S", "8b", 0.068, 0.2527, 0.5737], ["S", "8b", 0.0819, 0.0933, 0.2454], ["S", "8b", 0.0998, 0.4109, 0.9306], ["S", "8b", 0.1901, 0.3033, 0.1315], ["S", "8b", 0.1982, 0.4878, 0.3125], ["S", "8b", 0.2464, 0.2344, 0.3826], ["S", "8b", 0.2498, 0.0571, 0.0682]]}}, "values": {"volume_Å3_per_atom": 22.94, "density_g_per_cm3": 5.22, "band_gap_eV": 3.77, "least_direct_gap_eV": 3.81, "magnetic_order_without_4f_moments": "none"}, "measured": ["Measured at an unlisted temperature: a = 13.640 Å, b = 13.983 Å and c = 14.166 Å (Chen et al., Journal of the American Chemical Society, 2011; COD 4105840). The relaxed volume is 1.9% larger. In the measured cell, the relaxed fractional coordinates put every atom within 0.10 Å of its measured place."], "notes_on_the_results": {"notes": ["Relaxed Sm₄GaSbS₉: space group Aea2, 60 atoms in the primitive cell, 22.94 Å³ per atom, 5.22 g/cm³", "Neighbours: Sm1 has 7 S (6 at 2.76 to 2.90 and 1 at 3.46 Å) [1 more S at 3.84 Å]. Sm2 has 7 S (6 at 2.73 to 2.84 and 1 at 3.42 Å) [2 more S at 3.67 to 3.76 Å]. Sm3 has 8 S (6 at 2.75 to 2.89 and 2 at 3.43 to 3.62 Å). Sm4 has 7 S at 2.74 to 3.03 Å [1 more S at 3.81 Å]. Ga has 4 S (1 at 2.28, 2 at 2.30 and 1 at 2.32 Å) [GaS₄ tetrahedron, angles 105 to 113°]. Sb has 4 S (2 at 2.44, 1 at 2.66 and 1 at 2.80 Å) [SbS₄, all to one side, with angles of 81 to 161°]. S1 has 4 Sm (2 at 2.79 and 2 at 2.98 Å). S2 has 2 Ga at 2.32 Å (113° apart) and 4 Sm (2 at 3.42 and 2 at 3.62 Å). S3 has 1 Ga at 2.28 Å and 2 Sm at 2.83 and 2.88 Å. S4, S9 and S10 have 4 Sm at 2.73 to 2.85 Å. S5 has 2 Sb at 2.44 and 2.66 Å and 2 Sm at 2.84 and 3.43 Å. S6 has 1 Sb at 2.44 Å and 4 Sm (3 at 2.82 to 3.03 and 1 at 3.46 Å). S7 has 1 Ga at 2.30 Å and 3 Sm (1 at 2.87, 1 at 2.90 and 1 at 2.93 Å). S8 has 1 Ga at 2.30 Å, 1 Sb at 2.80 Å and 2 Sm at 2.87 and 2.89 Å. The shortest Sm–Sb distance is 3.76 Å, Sb–Sb 3.80 Å, Sm–Ga 3.86 Å and Ga–Ga 3.87 Å.", "Formation energy: −1.770 eV per atom, from rhombohedral Sm (space group R-3m), α-Ga (space group Cmce), rhombohedral Sb (space group R-3m) and orthorhombic S₈ (space group Fddd).", "Holding 4f in the core can leave false steps in formation energy against La and Lu, which keep it in the valence. We haven't measured them in PBE0. A frozen 4f shell overstates the lanthanides' contraction. In our r²SCAN tests against measured cells, insulators' volumes were typically 2% too large with Pr or Nd and 1 to 2% too small with Dy to Tm, against 0.5% too large with Y, La or Lu. Sm's empty 4f level may really lie below the conduction band, and narrow the gap.", "Magnetism: no moments. Sm's 4f moment is left out, since its 4f electrons are held in the core.", "r²SCAN had relaxed the crystal to 23.04 Å³ per atom.", "Band gap (PBE0): 3.77 eV, indirect, from a point near k = (0.33, 0, 0.04) to Γ. At their nearest, the two edges' k-points lie 0.15 Å⁻¹ apart. The least direct gap is 3.81 eV, at a point near k = (0.25, 0.04, 0.03). On this structure r²SCAN's gap is 2.58 eV, from a point near k = (0.33, 0, 0.04) to the zone-boundary point k = (0, 0, 1), and its least direct gap is 2.61 eV. Here k is in the reciprocal axes of the conventional cell. PBE0 is meant for wide gaps. In our tests, those that it put under 5 eV were 0.5 eV too wide on average, though ZnO's and AgCl's were a little too narrow."]}, "run_times": {"this_calculation": ["The learned potential PET-OMat, first guess at the structure, which DFT may not use (60 atoms): 10 s on 4 vCPUs (AMD EPYC).", "Our DFT code, r²SCAN single point, 3 runs (60 atoms): from 38 s (32 k-points) to 50 s (8 k-points, spin-polarised) on 16 vCPUs, summing to 2.3 min.", "Our DFT code, r²SCAN single point (60 atoms, 4 k-points): 22 s on 4 vCPUs (AMD EPYC).", "Our DFT code, r²SCAN relaxation (60 atoms, 8 k-points, 7 steps): 64 s on 16 vCPUs (AMD EPYC).", "Our DFT code, PBE0 relaxation (60 atoms, 4 k-points, 6 steps): 33 min on 32 vCPUs (Intel Xeon).", "Our DFT code, r²SCAN single point with band energies, 4 runs (60 atoms, 8 k-points): from 39 s (bands at 15 k-points) to 2.0 min (bands at 26 k-points) on 16 vCPUs, summing to 4.9 min.", "Our DFT code, PBE0 single point with band energies (60 atoms, 4 k-points, bands at 3 k-points): 15 min on 32 vCPUs (AMD EPYC).", "Together these used 28 vCPU-hours."]}}